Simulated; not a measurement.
{"formula": "Hf2ZrPtAu2Al3", "space_group": "Amm2", "property": "surface energy and work function", "of": {"face": "(0 1 0)", "terminations": ["half a plane of Al, with Au at 0.56 Å beneath it as cut", "half a plane of Al, with ZrPtAl at 1.42 Å beneath it as cut"]}, "method": {"name": "r²SCAN on a slab", "program": "dft", "known_error": "In our r²SCAN tests, work functions were 0.2 eV too low on average and up to 0.7 (37 faces of 16 crystals), and five elements' mean surface energies within 21% of measurement; compounds' are untested."}, "notes": ["The surface stress is rough: in our test on one face of a metal, it went from 0.8 to 1.9 N/m with the mesh and the thickness.", "The cut leaves half of one plane on each side, and a face that ends in a whole plane can have very different values.", "The slab's two sides differ, so its energy and stress are their means, and any pair of numbers is in the order of the terminations.", "The slab is bare and stoichiometric. A learned potential (PET-OMat) chose its cut and starting positions, from which r²SCAN relaxed it, with its middle held. A reconstruction may have been missed, and no other thickness was tried.", "The values leave out spin–orbit coupling."], "structure": {"cell": {"a": 4.102, "b": 11.735, "c": 6.722}, "sites": [["Hf", "4d", 0, 0.2062, 0], ["Zr", "2a", 0, 0, 0.3793], ["Pt", "2a", 0, 0, 0.7984], ["Au", "4e", 0.5, 0.1686, 0.2924], ["Al", "2b", 0.5, 0, 0.0384], ["Al", "4e", 0.5, 0.1211, 0.6711]], "relaxed_in": "r²SCAN", "starting_structure": "a calculated one from the Open Quantum Materials Database", "slab": {"atoms": 54, "thickness_A": 17.6, "surface_cell": {"a": 4.1, "b": 13.44, "gamma": 90.0}}}, "values": {"mean_surface_energy_J_per_m2": 2.08, "work_function_eV": [4.55, 4.06], "mean_tensile_surface_stress_averaged_over_directions_N_per_m": 1.8, "outer_atoms_move_out_from_slab_middle_A": [{"Al": -0.01}, {"Al": -0.25}]}, "ground_state": {"method": "r²SCAN", "program": "dft", "energy_above_hull_meV_per_atom": 0, "magnetic_order": "none"}, "notes_on_the_results": {"notes": ["The cut breaks 14.5 Hf–Al (3.10 to 3.18 Å), 7.3 Au–Al (2.60 to 2.61 Å), 7.3 Hf–Zr (3.51 to 3.54 Å), 7.3 Zr–Au (2.91 Å), 3.6 Al–Al (2.84 to 2.85 Å), 3.6 Hf–Pt (2.77 Å), 3.6 Pt–Al (2.64 Å) and 3.6 Zr–Al (3.17 Å) bonds per nm², for the two new faces together.", "Another cut of this face gives 2.03 J/m², as the mean of its two sides.", "Another cut of this face gives 2.11 J/m²."]}, "run_times": {"this_property": ["The learned potential PET-OMat, first guess at the structure, which DFT may not use (9 atoms): 10 s on 4 vCPUs (AMD EPYC).", "The learned potential PET-OMat, screening and relaxations of candidate slabs, 3 runs (at most 112 atoms): from 56 s (1 face) to 3.7 min (12 faces) on 16 vCPUs (AMD EPYC), summing to 6.0 min.", "r²SCAN relaxation in a fixed cell, 6 runs (cell with vacuum): from 40 s to 1.7 min (both of those: 27 atoms, 54 k-points, 5 steps) on 16 vCPUs, summing to 6.9 min.", "r²SCAN single point, 10 runs: from 22 s (9 atoms, 1,225 k-points) to 2.6 min (54 atoms, 70 k-points, cell with vacuum) on 16 vCPUs, summing to 11 min.", "Together these used 6.4 vCPU-hours.", "These runs were for 6 cuts of its faces together."]}}